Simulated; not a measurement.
{"material": "Sn(100) on Ta-ended TaN(0001) (ε-TaN structure)", "family": "metal films on conducting carbides and nitrides", "design": {"metal": "Sn(100)", "substrate": "epsilon-TaN(0001):Ta"}, "interface": "Sn(100) on Ta-ended TaN(0001) (ε-TaN structure)", "metal_structure": "β-tin", "model": "A clean film on a clean face, at 0 K. It is strained to a common cell with at least six of its atoms to a layer, and never to a smaller one or a multiple of that, even where the two lattices match, so it usually meets the face at many different sites. The work of adhesion is the work to part them, or twice the metal's surface energy if that is less. The contact angle follows from it by the Young–Dupré equation.", "method": "r²SCAN+rVV10 with PAW at 450 eV, in the DFT code. The learned potential PET-MAD searched for the face's reconstruction and the film's placing, and DFT relaxed the lowest that it found, with the ceramic's lower half held and the film's outer layers rigid. There is no dipole correction. Each material's crystal and surface energy, and an insulator's band edges, were calculated once beforehand, and aren't among this design's timed runs.", "check_against_measurements": {"summary": "The work of adhesion was compared with published wetting, mostly read at second hand (Samsonov 1980, Xiao 1996, Nicholas 1998, Frage 2002, and others). Nearly all is of liquid drops, whose works were divided by 0.78, the median ratio of the liquids' measured tensions to the calculated surface energies. Only six pairs on these crystals were scored, too few for a verdict. Changes between Ag, Cu, Co and Ni on TiN were 0.89 J/m² off, against 1.68 for predicting none. The one change of substrate was 2.7 J/m² off, against a single doubtful angle for Co on ZrN, so the least change is supported only for a change of metal. On TiN and TiC, Ag, Cu, Co and Sn came out 0.5 to 1.2 J/m² too high. Pairs that reacted in the laboratory or were disputed were left out, though some are allowed here, such as Co on TiC. The angle was not scored, and the height is unchecked. Those six are all on the rock salt structure. Two that were found later, Cu on Mo₂C and Ag on Ti₂SnC, were missed by 0.1 and 0.2 J/m². The second was calculated to wet fully, so its value is just twice silver's surface energy. The other structures are unchecked, as are films of Sb, Bi and compounds.", "properties": {"work of adhesion": {"bar": "missed, with an error in a change of 1.30 J/m² where at most 0.45 was allowed, on 4 independent changes where 8 were needed", "least_change_taken_as_resolved": "1.5 J/m²"}}}, "warnings": ["This face's ending names its highest atoms, or an ionic crystal's highest cation, which needn't make up its whole outer plane."], "caution": "Some of these results are doubtful; see the notes after them.", "work_of_adhesion_J_per_m2": 1.19, "work_to_part_J_per_m2": 3.67, "work_to_part_before_sides_relax_J_per_m2": 4.11, "work_to_part_by_PET_MAD_J_per_m2": 3.49, "given_back_as_sides_relax_J_per_m2": {"film": 0.4, "ceramic": 0.03}, "contact_angle_degrees": 0, "metal_surface_energy_J_per_m2": 0.59, "ceramic_surface_energy_mean_of_both_faces_J_per_m2": 3.96, "first_layer_above_highest_ceramic_atom_angstrom": 2.15, "first_layer_to_nearest_ceramic_atom": {"Sn–Ta": {"least_angstrom": 2.74, "mean_angstrom": 2.85, "film_atoms": 12, "film_atoms_near_the_least": 12, "near_means_within_angstrom": 0.35}, "Sn–N": {"least_angstrom": 3.38, "mean_angstrom": 3.79, "film_atoms": 12, "film_atoms_near_the_least": 4, "near_means_within_angstrom": 0.35}}, "in_the_top_angstrom_of_a_cell_of_the_bare_face": "2 Ta", "area_angstrom2": 116.6, "film_principal_strains": [0.0676, -0.0167], "angle_as_laid_between_film_shortest_in_plane_bond_and_face_shortest_repeat_degrees": 0.0, "k_mesh": [3, 2, 1], "crystals": ["TaN is indexed in P-62m, with a = 5.189 Å, c = 2.904 Å, as DFT relaxed it. It started from the Crystallography Open Database's entry 2106407, which PET-MAD relaxed first."], "structure_relaxed_by_PET_MAD": {"cell_angstrom": [[0.0, 8.988, 0.0], [-12.972, 4.494, 0.0], [0.0, 0.0, 29.379]], "elements": ["Ta", "Ta", "Ta", "Ta", "Ta", "N", "N", "N", "N", "N", "N", "N", "N", "N", "N", "N", "N", "N", "N", "N", "Ta", "Ta", "Ta", "Ta", "Ta", "Ta", "Ta", "Ta", "Ta", "Ta", "Ta", "Ta", "Ta", "Ta", "Ta", "N", "N", "N", "N", "N", "N", "N", "N", "N", "N", "N", "N", "N", "N", "N", "Ta", "Ta", "Ta", "Ta", "Ta", "Ta", "Ta", "Ta", "Ta", "Ta", "Ta", "Ta", "Ta", "Ta", "Ta", "N", "N", "N", "N", "N", "N", "N", "N", "N", "N", "N", "N", "N", "N", "N", "Ta", "Ta", "Ta", "Ta", "Ta", "Ta", "Ta", "Ta", "Ta", "Ta", "Sn", "Sn", "Sn", "Sn", "Sn", "Sn", "Sn", "Sn", "Sn", "Sn", "Sn", "Sn", "Sn", "Sn", "Sn", "Sn", "Sn", "Sn", "Sn", "Sn", "Sn", "Sn", "Sn", "Sn", "Sn", "Sn", "Sn", "Sn", "Sn", "Sn", "Sn", "Sn", "Sn", "Sn", "Sn", "Sn", "Sn", "Sn", "Sn", "Sn", "Sn", "Sn", "Sn", "Sn", "Sn", "Sn", "Sn", "Sn"], "positions_angstrom": [[-7.784, 4.494, 5.5], [-10.378, 8.987, 5.5], [-0.0, 8.987, 5.5], [-2.595, 4.494, 5.5], [-5.189, 8.987, 5.5], [-5.851, 4.494, 5.515], [-8.445, 8.987, 5.515], [-11.04, 4.494, 5.515], [-0.662, 4.494, 5.515], [-3.256, 8.987, 5.515], [-6.156, 7.313, 5.515], [-8.75, 11.807, 5.515], [-11.345, 7.313, 5.515], [-0.967, 7.313, 5.515], [-3.562, 2.819, 5.515], [-8.75, 6.168, 5.515], [-11.345, 10.662, 5.515], [-0.967, 1.674, 5.515], [-3.561, 6.168, 5.515], [-6.156, 10.662, 5.515], [-7.784, 7.49, 6.701], [-10.378, 11.983, 6.701], [-0.0, 2.996, 6.701], [-2.595, 7.49, 6.701], [-5.189, 2.996, 6.701], [-5.189, 5.992, 6.701], [-7.784, 10.486, 6.701], [-10.378, 5.992, 6.701], [-0.0, 5.992, 6.701], [-2.595, 1.498, 6.701], [-7.784, 4.494, 8.281], [-10.378, 8.988, 8.281], [0.0, 0.0, 8.281], [-2.594, 4.494, 8.281], [-5.189, 8.988, 8.281], [-5.746, 4.494, 8.281], [-8.34, 8.988, 8.281], [-10.935, 4.494, 8.281], [-0.557, 4.494, 8.281], [-3.151, 8.988, 8.281], [-6.208, 7.223, 8.281], [-8.802, 11.717, 8.281], [-11.397, 7.223, 8.281], [-1.019, 7.223, 8.281], [-3.613, 2.729, 8.281], [-8.802, 6.259, 8.281], [-11.397, 10.752, 8.281], [-1.019, 1.765, 8.281], [-3.613, 6.259, 8.281], [-6.208, 10.752, 8.281], [-7.786, 7.488, 9.729], [-10.384, 11.997, 9.738], [-0.002, 2.988, 9.701], [-2.6, 7.499, 9.742], [-5.185, 2.981, 9.71], [-5.184, 5.992, 9.706], [-7.794, 10.485, 9.72], [-10.376, 5.987, 9.74], [-0.002, 6.005, 9.7], [-2.6, 1.488, 9.743], [-7.779, 4.494, 11.26], [-10.383, 8.994, 11.246], [-0.013, 8.99, 11.264], [-2.593, 4.487, 11.242], [-5.188, 8.987, 11.268], [-5.746, 4.467, 11.112], [-8.35, 8.984, 11.206], [-10.956, 4.514, 11.276], [-0.572, 4.503, 11.091], [-3.158, 8.99, 11.282], [-6.188, 7.222, 11.186], [-8.828, 11.742, 11.195], [-11.396, 7.233, 11.16], [-1.02, 7.243, 11.188], [-3.612, 2.725, 11.207], [-8.802, 6.254, 11.218], [-11.396, 10.759, 11.168], [-1.014, 1.753, 11.19], [-3.604, 6.252, 11.187], [-6.219, 10.733, 11.165], [-7.75, 7.484, 12.618], [-10.42, 11.946, 12.66], [-12.983, 7.563, 12.561], [-2.586, 7.432, 12.668], [-5.223, 2.978, 12.589], [-5.189, 5.917, 12.555], [-7.818, 10.51, 12.599], [-10.397, 6.08, 12.658], [-0.006, 5.949, 12.564], [-2.57, 1.544, 12.667], [-0.183, 10.625, 14.899], [-7.2, 13.442, 14.291], [-2.699, 8.99, 15.122], [-11.067, 17.95, 14.325], [-9.002, 11.008, 15.146], [-4.652, 15.796, 15.081], [-4.135, 11.619, 15.131], [-10.586, 13.548, 15.114], [-6.239, 9.309, 14.603], [-2.142, 13.629, 14.258], [-13.1, 11.909, 14.897], [-8.873, 15.975, 15.126], [-2.135, 13.712, 18.033], [-8.685, 15.944, 18.031], [-4.36, 11.436, 18.037], [-0.043, 6.916, 17.852], [-10.846, 13.592, 18.101], [-6.465, 9.189, 17.886], [-0.169, 11.234, 17.832], [-6.72, 13.498, 18.052], [-2.333, 9.057, 18.113], [-11.06, 17.953, 18.068], [-8.792, 11.238, 18.042], [-4.495, 15.694, 17.992], [-0.947, 10.492, 20.946], [-7.434, 12.739, 20.946], [-3.109, 8.245, 20.946], [-11.758, 17.233, 20.946], [-9.596, 10.492, 20.946], [-5.272, 14.986, 20.946], [-3.65, 12.177, 20.946], [-10.136, 14.424, 20.946], [-5.812, 9.93, 20.946], [-1.488, 14.424, 20.946], [-12.298, 12.177, 20.946], [-7.974, 16.671, 20.946], [-2.028, 13.863, 23.879], [-8.515, 16.11, 23.879], [-4.19, 11.616, 23.879], [0.134, 7.122, 23.879], [-10.677, 13.863, 23.879], [-6.353, 9.369, 23.879], [-0.407, 11.054, 23.879], [-6.893, 13.301, 23.879], [-2.569, 8.807, 23.879], [-11.217, 17.795, 23.879], [-9.055, 11.054, 23.879], [-4.731, 15.548, 23.879]]}, "structure_relaxed_by_DFT": {"cell_angstrom": [[0.0, 8.988, 0.0], [-12.972, 4.494, 0.0], [0.0, 0.0, 29.379]], "elements": ["Ta", "Ta", "Ta", "Ta", "Ta", "N", "N", "N", "N", "N", "N", "N", "N", "N", "N", "N", "N", "N", "N", "N", "Ta", "Ta", "Ta", "Ta", "Ta", "Ta", "Ta", "Ta", "Ta", "Ta", "Ta", "Ta", "Ta", "Ta", "Ta", "N", "N", "N", "N", "N", "N", "N", "N", "N", "N", "N", "N", "N", "N", "N", "Ta", "Ta", "Ta", "Ta", "Ta", "Ta", "Ta", "Ta", "Ta", "Ta", "Ta", "Ta", "Ta", "Ta", "Ta", "N", "N", "N", "N", "N", "N", "N", "N", "N", "N", "N", "N", "N", "N", "N", "Ta", "Ta", "Ta", "Ta", "Ta", "Ta", "Ta", "Ta", "Ta", "Ta", "Sn", "Sn", "Sn", "Sn", "Sn", "Sn", "Sn", "Sn", "Sn", "Sn", "Sn", "Sn", "Sn", "Sn", "Sn", "Sn", "Sn", "Sn", "Sn", "Sn", "Sn", "Sn", "Sn", "Sn", "Sn", "Sn", "Sn", "Sn", "Sn", "Sn", "Sn", "Sn", "Sn", "Sn", "Sn", "Sn", "Sn", "Sn", "Sn", "Sn", "Sn", "Sn", "Sn", "Sn", "Sn", "Sn", "Sn", "Sn"], "positions_angstrom": [[-7.784, 4.494, 5.5], [-10.378, 8.987, 5.5], [-0.0, 8.987, 5.5], [-2.595, 4.494, 5.5], [-5.189, 8.987, 5.5], [-5.851, 4.494, 5.515], [-8.445, 8.987, 5.515], [-11.04, 4.494, 5.515], [-0.662, 4.494, 5.515], [-3.256, 8.987, 5.515], [-6.156, 7.313, 5.515], [-8.75, 11.807, 5.515], [-11.345, 7.313, 5.515], [-0.967, 7.313, 5.515], [-3.562, 2.819, 5.515], [-8.75, 6.168, 5.515], [-11.345, 10.662, 5.515], [-0.967, 1.674, 5.515], [-3.561, 6.168, 5.515], [-6.156, 10.662, 5.515], [-7.784, 7.49, 6.701], [-10.378, 11.983, 6.701], [-0.0, 2.996, 6.701], [-2.595, 7.49, 6.701], [-5.189, 2.996, 6.701], [-5.189, 5.992, 6.701], [-7.784, 10.486, 6.701], [-10.378, 5.992, 6.701], [-0.0, 5.992, 6.701], [-2.595, 1.498, 6.701], [-7.784, 4.494, 8.281], [-10.378, 8.988, 8.281], [0.0, 0.0, 8.281], [-2.594, 4.494, 8.281], [-5.189, 8.988, 8.281], [-5.746, 4.494, 8.281], [-8.34, 8.988, 8.281], [-10.935, 4.494, 8.281], [-0.557, 4.494, 8.281], [-3.151, 8.988, 8.281], [-6.208, 7.223, 8.281], [-8.802, 11.717, 8.281], [-11.397, 7.223, 8.281], [-1.019, 7.223, 8.281], [-3.613, 2.729, 8.281], [-8.802, 6.259, 8.281], [-11.397, 10.752, 8.281], [-1.019, 1.765, 8.281], [-3.613, 6.259, 8.281], [-6.208, 10.752, 8.281], [-7.784, 7.489, 9.698], [-10.382, 11.993, 9.715], [-0.001, 2.988, 9.686], [-2.594, 7.497, 9.717], [-5.186, 2.991, 9.695], [-5.186, 5.992, 9.692], [-7.788, 10.488, 9.695], [-10.379, 5.987, 9.716], [-0.002, 6.004, 9.687], [-2.596, 1.494, 9.717], [-7.785, 4.496, 11.214], [-10.377, 8.993, 11.187], [-0.003, 8.991, 11.21], [-2.603, 4.493, 11.183], [-5.176, 8.988, 11.231], [-5.745, 4.482, 11.129], [-8.346, 8.988, 11.162], [-10.947, 4.503, 11.226], [-0.582, 4.499, 11.086], [-3.153, 8.99, 11.222], [-6.197, 7.227, 11.158], [-8.818, 11.738, 11.164], [-11.39, 7.23, 11.147], [-1.016, 7.243, 11.164], [-3.605, 2.721, 11.178], [-8.809, 6.25, 11.172], [-11.391, 10.758, 11.151], [-1.014, 1.751, 11.163], [-3.6, 6.265, 11.167], [-6.207, 10.74, 11.151], [-7.779, 7.489, 12.57], [-10.396, 11.951, 12.636], [-12.972, 7.548, 12.53], [-2.569, 7.458, 12.633], [-5.199, 2.976, 12.571], [-5.189, 5.973, 12.551], [-7.802, 10.498, 12.558], [-10.385, 6.049, 12.631], [-0.0, 5.953, 12.535], [-2.559, 1.53, 12.632], [-0.155, 10.656, 14.892], [-7.134, 13.488, 14.205], [-2.639, 8.992, 15.11], [-10.876, 17.962, 14.146], [-8.877, 11.044, 15.111], [-4.43, 15.62, 15.124], [-4.153, 11.578, 15.121], [-10.592, 13.541, 15.098], [-6.142, 9.147, 14.433], [-2.148, 13.546, 14.124], [-13.066, 11.867, 14.892], [-8.789, 15.95, 15.118], [-2.174, 13.651, 17.87], [-8.749, 15.877, 17.999], [-4.422, 11.387, 17.994], [-0.098, 6.864, 17.832], [-10.883, 13.55, 17.991], [-6.504, 9.141, 17.818], [-0.121, 11.253, 17.799], [-6.67, 13.52, 17.982], [-2.311, 9.078, 18.02], [-11.028, 18.001, 17.937], [-8.764, 11.229, 17.996], [-4.454, 15.751, 18.018], [-0.967, 10.479, 20.815], [-7.454, 12.726, 20.815], [-3.129, 8.232, 20.815], [-11.778, 17.22, 20.815], [-9.616, 10.479, 20.815], [-5.292, 14.973, 20.815], [-3.67, 12.164, 20.815], [-10.156, 14.411, 20.815], [-5.832, 9.917, 20.815], [-1.508, 14.411, 20.815], [-12.318, 12.164, 20.815], [-7.994, 16.658, 20.815], [-2.048, 13.849, 23.748], [-8.535, 16.096, 23.748], [-4.21, 11.602, 23.748], [0.114, 7.108, 23.748], [-10.697, 13.849, 23.748], [-6.373, 9.355, 23.748], [-0.427, 11.04, 23.748], [-6.913, 13.288, 23.748], [-2.589, 8.794, 23.748], [-11.237, 17.781, 23.748], [-9.075, 11.04, 23.748], [-4.751, 15.534, 23.748]]}, "work_of_adhesion_is_capped": "The calculated work to part is larger than the metal's own work of cohesion, so the work of adhesion is the latter. The work to part is the interface's, and a margin of under about 0.1 J/m² doesn't settle which would break first.", "notes_on_the_results": {"warnings": ["The first layer's atoms have moved sideways against one another by 0.9 Å in rms, so that layer has turned or rearranged under the rest of the film, and the results are for that structure. In PET-MAD this placing takes 3.49 J/m² to part, against a median of 3.47 for all 16.", "Relaxed from where they part, the two sides would give 3.74 J/m². The work to part is less, since a side lies lower when it's relaxed as it was first made."]}, "run_times": ["search of a film's placings with PET-MAD (138 atoms): 102 s on 16 vCPUs (AMD EPYC).", "r²SCAN+rVV10 relaxation of a slab, 5 runs (48 to 138 atoms): 36 to 830 s each on 16 vCPUs (AMD EPYC, Intel Xeon)."]}